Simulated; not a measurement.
{"formula": "AuSb2", "space_group": "Cmcm", "property": "plasma frequency and Fermi velocity", "method": {"name": "r²SCAN+rVV10", "program": "The DFT code and BoltzTraP2 26.3.1", "known_error": "In our tests on 28 metals, its plasma frequencies missed the measured ones by 13% in the median and were mostly too high, most of all in the magnets Fe and FeSn, at 1.7 and 2.6 times the measured."}, "notes": ["BoltzTraP2 interpolated the bands from 4232 irreducible k-points. The sums over the Fermi surface are at 300 K, without spin–orbit coupling. The plasma frequency is Drude's, unscreened. All electrons are taken to have one mean free path λ, which isn't calculated. Correlations that make electrons heavier are left out."], "caution": "The crystal's structure or ground state is in some doubt; see the notes after the results.", "structure": {"cell": {"a": 4.106, "b": 12.387, "c": 5.813}, "sites": [["Au", "4c", 0, 0.1686, 0.25], ["Sb", "4c", 0, 0.5219, 0.25], ["Sb", "4c", 0, 0.8189, 0.25]], "relaxed_in": "r²SCAN+rVV10", "starting_structure": "a calculated one from the Alexandria database"}, "values": {"plasma_frequency_eV": 7.46, "rms_fermi_velocity_1e5_m_per_s": 11.0, "resistivity_times_mean_free_path_1e-16_ohm_m2": 10.3, "lowest_plasma_frequency_eV": 5.65, "highest_plasma_frequency_eV": 9.23, "resistivity_times_mean_free_path_along_best_axis_1e-16_ohm_m2": 7.45, "resistivity_times_mean_free_path_along_worst_axis_1e-16_ohm_m2": 15.8}, "ground_state": {"method": "r²SCAN+rVV10", "program": "dft", "energy_above_hull_meV_per_atom": 42, "magnetic_order": "none"}, "notes_on_the_results": {"notes": ["The plasma frequency is 9.23 eV along c, 7.05 along a and 5.65 along b, with a root mean square of 7.46. On their own k-mesh, these sums have 0.43 states per eV and atom at the Fermi level.", "The resistivity times λ is 7.45 × 10⁻¹⁶ Ω m² along c, 10.8 along a and 15.8 along b, with a harmonic mean of 10.3.", "The remaining notes are on the crystal's structure and ground state.", "The crystal lies 42 meV per atom above another structure of this formula, a measured one (COD 9016730) in space group Pa-3."]}, "run_times": {"this_property": ["r²SCAN+rVV10 single point with band energies (6 atoms, 320 k-points, bands at 99 k-points): 23 s on 4 vCPUs (Intel Xeon).", "r²SCAN+rVV10 single point with band energies, 10 runs (6 atoms, 320 k-points): from 5 s (bands at 320 k-points) to 39 s (bands at 1,411 k-points) on 16 vCPUs, summing to 3.5 min.", "BoltzTraP2, band interpolation and Boltzmann transport, 4 runs (6 atoms, 8 bands): from 10 s (240 irreducible k-points) to 22 s (1,575 irreducible k-points) on 4 vCPUs (AMD EPYC), summing to 56 s.", "BoltzTraP2, band interpolation and Boltzmann transport (6 atoms, 8 bands, 4,232 irreducible k-points): 57 s on 32 vCPUs (AMD EPYC).", "Together these used 92 vCPU-minutes."]}}